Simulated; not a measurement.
{"what": "The passage of one O atom through graphene with a divacancy rebuilt as three pentagons and three heptagons.", "series": ["Non-metal atoms through graphene with a divacancy rebuilt as three pentagons and three heptagons (the atom changes)", "O atoms through openings in graphene (the opening changes)"], "method": "Plane-wave PAW DFT in VASP 6.6.1, with Gaussian smearing of 0.05 eV, and a correction of the energy for the cell's dipole. Structures, and every value that names no other method, are from r²SCAN+rVV10 on a shifted 2×2 k-mesh, at its own lattice constant. Structures, paths and vibrations are on quicker settings (450 eV, coarser grids and softer datasets), and the values under energies are single points at 500 eV. At each minimum and top the next lower total moment was tried too. So was the next higher, if the free guest and the empty sheet have that much, if moments were opposed, or if the gap for turning a spin was under 1.2 eV. Where a low-lying state had two or more unpaired electrons on separate atoms, one start with those opposed was tried as well. The values of HSE06+D3(BJ), rev-vdW-DF2, RPBE+D3(0) are single points at those structures, from r²SCAN+rVV10's lowest spin state and any of another total within 0.4 eV, and not their own minima or saddles. D3 is added by the library dftd3, with no three-body term. Each value under energies includes the change that r²SCAN+rVV10 gave on a shifted 4×4 k-mesh. The periodic cell is neutral, with one guest, and the sheet free-standing, with no substrate or field. Spin is collinear, with no spin–orbit coupling. Energies are static, with no zero-point or thermal terms, except where they say so.", "search": "The learned potential PET-MAD-S 1.6 proposed the structures: it dropped the atom on up to ten spots of each face (or of one, where they're alike) and put it at 16 random places in the sheet, all within 2.3 Å of the defect's middle, and relaxed 2 ways through, of which 1 had its minima relaxed in DFT. The minima and tops given here were then relaxed in r²SCAN+rVV10, with every atom free and the cell fixed, by our own optimiser. A hop's images were roughly relaxed across it, each with a spring to its proposed place, and its saddle was then converged with no spring. A saddle's order was tested only in the guest's own vibrations. The atom was also dropped into the widest channel in r²SCAN+rVV10 itself, and straight over the potential's best landing if that lay within the sheet and no other drop had reached it. The path is the lowest over all those hops, which may be joined through copies by symmetry. Hops that looked far lower than the highest weren't climbed. No path was tried on which the atom stays behind in place of one of the sheet's, or carries one away, so a lower route may exist.", "lab_check": "This kind missed its only measured barrier: r²SCAN+rVV10 gives 4.2 eV for H through flat graphene, four times the 1.0 eV that one lab infers for it (Sun et al., arXiv:1912.09220), perhaps of another process. H's binding to graphene is within 3% of a value inferred from its lifetime on graphite, and Si's bond in graphene's vacancy within 4% of its imaged length. Six of seven observed sites or moments are right. The exception is H on h-BN, which is seen on B in a thin film, and here rests unbonded. Nothing is checked for the chalcogenides, or for a barrier at a defect.", "known_errors": "The search can miss a lower path or minimum. Two random cases that were searched again, harder and from another seed, gave the same within 1 meV, which is too few to say how often. The cell's size is still untested for atoms. The other functionals are at the main one's lattice constant, so part of their spread is strain. In graphene and h-BN, RPBE gains about 0.8 eV for each Å by which the sheet's bonds lengthen in all, which can be most of a low barrier, and rev-vdW-DF2 a third of that. ", "definitions": "A minimum counts if the guest has pulled none of the sheet's atoms from its place and lies within 3.1 Å of the defect's axis, or else only where no other was found. A landing is the lowest such one that an atom dropped from that side relaxed into, which can lie within the sheet, or any lower one on the paths at over 0.5 Å from the middle on that side, if the way from there has the same top. A barrier is the path's top over that landing, so it leaves out the energy to get away again afterwards. The binding energy is the free atom's and the empty sheet's, less that of the deepest minimum that counts, which needn't lie on the path. A height is over the sheet's middle plane, as that lies about the atom. ", "empty_sheet": {"cell": "C70", "lattice_constant_A": 2.456, "faces_are_alike": true, "widest_straight_channel_radius_to_the_nuclei_A": 1.59, "buckling_A": 0.0, "cell_moment_muB": 0, "about": "It was relaxed from the lowest form that an earlier search, in our DFT code, had found from starts near the plain cut. One whose atoms have hopped to other sites could be lower."}, "free_atom_moment_muB": {"r²SCAN+rVV10": 2.0, "HSE06+D3(BJ)": 2.0, "rev-vdW-DF2": 2.0, "RPBE+D3(0)": 2.0}, "outcome": "A trap lies on the path, out of which the atom has to climb about 1.2 eV in r²SCAN+rVV10, more than the barrier from above. The highest hop stays outside the sheet, on one face, so the crossing itself is easier than the barrier. In r²SCAN+rVV10 the top lies 2.6 eV under the free atom, so the barrier and any rate are only those of moving between two bound sites, and not of getting free. In r²SCAN+rVV10 the opening holds the atom 2.0 eV more tightly than the perfect sheet's face does, so getting away costs more than passing.", "energies": {"barrier_from_above_eV": {"r²SCAN+rVV10": 0.33, "HSE06+D3(BJ)": 0.51, "rev-vdW-DF2": 0.23, "RPBE+D3(0)": 0.18}, "binding_energy_eV": {"r²SCAN+rVV10": 3.83, "HSE06+D3(BJ)": 3.84, "rev-vdW-DF2": 3.95, "RPBE+D3(0)": 3.33}, "top_over_the_free_atom_eV": {"r²SCAN+rVV10": -2.65, "HSE06+D3(BJ)": -2.42, "rev-vdW-DF2": -3.01, "RPBE+D3(0)": -2.63}, "top_over_the_deepest_minimum_eV": {"r²SCAN+rVV10": 1.18, "HSE06+D3(BJ)": 1.42, "rev-vdW-DF2": 0.94, "RPBE+D3(0)": 0.7}, "deepest_minimum_over_half_a_molecule_of_O₂_eV": {"r²SCAN+rVV10": -1.03, "HSE06+D3(BJ)": -1.16, "rev-vdW-DF2": -0.89, "RPBE+D3(0)": -0.45}, "top_over_half_a_molecule_of_O₂_eV": {"r²SCAN+rVV10": 0.16, "HSE06+D3(BJ)": 0.26, "rev-vdW-DF2": 0.05, "RPBE+D3(0)": 0.26}, "deepest_minimum_over_an_adatom_on_the_perfect_sheet_eV": {"r²SCAN+rVV10": -2.04, "HSE06+D3(BJ)": -2.24, "rev-vdW-DF2": -1.77, "RPBE+D3(0)": -1.51}, "top_over_an_adatom_on_the_perfect_sheet_eV": {"r²SCAN+rVV10": -0.85, "HSE06+D3(BJ)": -0.82, "rev-vdW-DF2": -0.83, "RPBE+D3(0)": -0.81}}, "agreement": {"barrier_from_above": "The 4 functionals span 0.33 eV (100% of r²SCAN+rVV10's value), and agree on the sign.", "binding_energy": "The 4 functionals span 0.62 eV (16% of r²SCAN+rVV10's value), and agree on the sign.", "top_over_the_free_atom": "The 4 functionals span 0.59 eV (22% of r²SCAN+rVV10's value), and agree on the sign.", "note": "At the top the sheet's bonds are 0.08 Å longer in all than at the landing. By a fit across our cases, that alone lowers RPBE+D3(0)'s value by about 0.1 eV, as the sheet isn't at its own lattice constant, so the spread here isn't that of the fully relaxed methods."}, "the_guest's_vibrations_per_cm": {"about": "Harmonic, and negative where imaginary. The sheet is held still, so the top's lowest, which is taken as the one along the path, can be real. Those under about 100, or 200 for H, are within the noise.", "at_the_landing_from_above": [372, 492, 714], "at_the_top": [-164, 324, 759]}, "what_zero_point_energy_would_add_to_the_barrier_eV": -0.03, "landing_from_above": {"height_A": 1.34, "nearest_neighbours_A": {"C": [1.44, 1.48]}, "moment_in_the_guest's_paw_sphere_muB": 0.04, "guest_bader_charge_e": -0.88, "largest_move_of_a_sheet_atom_A": 0.2, "cell_moment_muB": {"r²SCAN+rVV10": 0.94, "HSE06+D3(BJ)": 1.0, "rev-vdW-DF2": 0.0, "RPBE+D3(0)": 0.0}, "about_the_moments": "On the finer k-mesh r²SCAN+rVV10 gives the cell 0.22 μB, so these moments come partly from the coarser one."}, "deepest_minimum": {"height_A": 0.68, "nearest_neighbours_A": {"C": [1.33, 1.35]}, "moment_in_the_guest's_paw_sphere_muB": 0.0, "guest_bader_charge_e": -1.2, "largest_move_of_a_sheet_atom_A": 0.61, "sheet_bonds_opened": ["C–C from 1.52 to 2.32 Å"], "cell_moment_muB": 0}, "top_of_the_path": {"height_A": 1.52, "nearest_neighbours_A": {"C": [1.38]}, "moment_in_the_guest's_paw_sphere_muB": 0.09, "guest_bader_charge_e": -0.87, "largest_move_of_a_sheet_atom_A": 0.29, "cell_moment_muB": 0, "energy_of_deforming_the_sheet_alone_eV": 0.72}, "path": {"about": "From above to below, in r²SCAN+rVV10 on the quicker settings and the coarser mesh. Energies count from the landing from above, and the images' include the smearing's entropy. Images are only roughly relaxed, on springs, and can lie a few per cent over a saddle. Of two humps in a hop that mirror each other only one was climbed.", "steps": [{"minimum_eV": 0.0, "height_A": 1.34, "nearest_neighbours_A": {"C": [1.44, 1.48]}}, {"hop": "climbed", "top_eV": 0.31, "images_height_A": [1.34, 1.46, 1.52, 1.52, 1.35], "images_eV": [0.0, 0.26, 0.24, 0.31, 0.01], "images_cell_moment_muB": [1.0, 0.0, 0.0, 0.0, 0.0]}, {"minimum_eV": 0.01, "height_A": 1.35, "nearest_neighbours_A": {"C": [1.45, 1.47]}}, {"hop": "climbed", "top_eV": 0.25, "images_height_A": [1.35, 1.21, 0.98, 0.82, 0.68], "images_eV": [0.01, 0.25, -0.58, -0.82, -0.87], "images_cell_moment_muB": [0.0, 1.0, 0.0, 0.0, 0.0]}, {"minimum_eV": -0.87, "height_A": 0.68, "nearest_neighbours_A": {"C": [1.33, 1.35]}}, {"hop": "climbed", "top_eV": -0.69, "images_height_A": [0.68, 0.39, -0.0, -0.39, -0.68], "images_eV": [-0.87, -0.78, -0.69, -0.78, -0.87], "images_cell_moment_muB": [0.0, 0.0, 0.0, 0.0, 0.0]}, {"minimum_eV": -0.87, "height_A": -0.68, "nearest_neighbours_A": {"C": [1.33, 1.35]}}, {"hop": "climbed", "top_eV": 0.25, "images_height_A": [-0.68, -0.78, -0.88, -0.99, -1.12, -1.21, -1.35], "images_eV": [-0.87, -0.84, -0.75, -0.54, -0.14, 0.25, 0.01], "images_cell_moment_muB": [0.0, 0.0, 0.0, 0.0, 1.0, 1.0, 0.0]}, {"minimum_eV": 0.01, "height_A": -1.35, "nearest_neighbours_A": {"C": [1.45, 1.47]}}, {"hop": "a copy of another by symmetry", "top_eV": 0.31, "images_height_A": [-1.35, -1.52, -1.52, -1.46, -1.34], "images_eV": [0.01, 0.31, 0.24, 0.26, 0.0], "images_cell_moment_muB": [0.0, 0.0, 0.0, 0.0, 1.0]}, {"minimum_eV": 0.0, "height_A": -1.34, "nearest_neighbours_A": {"C": [1.44, 1.48]}}], "crosses_this_far_from_the_axis_A": 1.8}, "structures": {"about": "Cartesian positions in Å, from r²SCAN+rVV10, of the guest and then of 24 of the sheet's atoms about its way.", "cell": [[14.737, 0.0, 0.0], [-7.368, 12.762, 0.0], [0.0, 0.0, 14.0]], "empty": ["C -1.27 3.60 0.00", "C -0.17 2.70 0.00", "C 2.36 -2.65 0.00", "C 3.62 -3.43 0.00", "C 2.42 -1.20 0.00", "C 2.42 1.20 0.00", "C 3.75 0.70 0.00", "C 1.12 3.37 0.00", "C 2.36 2.65 0.00", "C 3.75 -0.70 0.00", "C 4.97 -1.40 0.00", "C 4.96 1.40 0.00", "C -3.48 0.72 0.00", "C -2.48 -2.90 0.00", "C -1.27 -3.60 0.00", "C -3.48 -0.72 0.00", "C -2.25 -1.50 0.00", "C -2.25 1.50 0.00", "C -0.17 -2.70 0.00", "C 1.12 -3.37 0.00", "C 0.00 0.00 0.00", "C 1.49 0.00 0.00", "C -0.74 1.29 0.00", "C -0.74 -1.29 0.00"], "landing_from_above": ["O 0.76 0.00 1.42", "C -1.29 3.62 0.00", "C -0.19 2.71 0.01", "C 2.37 -2.66 0.03", "C 3.62 -3.43 0.01", "C 2.48 -1.24 0.03", "C 2.48 1.24 0.03", "C 3.77 0.70 -0.02", "C 1.11 3.37 0.02", "C 2.37 2.66 0.03", "C 3.77 -0.70 -0.02", "C 4.98 -1.41 -0.03", "C 4.98 1.41 -0.03", "C -3.48 0.72 -0.01", "C -2.49 -2.92 -0.02", "C -1.29 -3.62 0.00", "C -3.48 -0.72 -0.01", "C -2.26 -1.51 -0.01", "C -2.26 1.51 -0.01", "C -0.19 -2.71 0.01", "C 1.11 -3.37 0.02", "C -0.05 0.00 0.18", "C 1.51 0.00 0.20", "C -0.80 1.32 0.01", "C -0.80 -1.32 0.01"], "deepest_minimum": ["O 1.59 -0.86 0.90", "C -1.30 3.62 -0.13", "C -0.21 2.74 -0.07", "C 2.49 -2.84 0.21", "C 3.71 -3.54 0.04", "C 2.67 -1.50 0.47", "C 2.37 1.25 0.21", "C 3.71 0.65 0.27", "C 1.10 3.39 -0.05", "C 2.35 2.70 0.03", "C 3.82 -0.75 0.29", "C 5.02 -1.45 0.10", "C 4.92 1.37 0.14", "C -3.51 0.74 -0.06", "C -2.46 -2.89 -0.02", "C -1.24 -3.57 0.02", "C -3.48 -0.70 -0.04", "C -2.25 -1.48 -0.01", "C -2.33 1.56 -0.10", "C -0.13 -2.66 0.09", "C 1.15 -3.40 0.13", "C -0.17 0.15 0.08", "C 1.26 0.34 0.37", "C -0.86 1.37 -0.05", "C -0.77 -1.23 0.06"], "top_of_the_path": ["O 1.69 -0.38 1.60", "C -1.27 3.59 0.02", "C -0.17 2.70 0.03", "C 2.37 -2.68 0.04", "C 3.62 -3.44 0.04", "C 2.44 -1.23 0.07", "C 2.46 1.25 0.00", "C 3.76 0.70 -0.05", "C 1.11 3.37 0.02", "C 2.38 2.66 0.01", "C 3.77 -0.69 -0.01", "C 4.97 -1.40 -0.01", "C 4.98 1.41 -0.06", "C -3.48 0.72 -0.02", "C -2.49 -2.91 -0.02", "C -1.27 -3.59 -0.01", "C -3.48 -0.72 -0.02", "C -2.28 -1.51 -0.02", "C -2.27 1.50 -0.01", "C -0.17 -2.69 -0.01", "C 1.12 -3.37 0.01", "C -0.08 0.00 0.01", "C 1.48 -0.02 0.28", "C -0.77 1.27 0.01", "C -0.76 -1.29 -0.01"]}, "run_times": ["r²SCAN+rVV10 relaxations of the perfect sheet's unit in VASP, at eight lattice constants (2 atoms): 292 s on 8 vCPUs (AMD EPYC).", "r²SCAN+rVV10 relaxation in VASP, with any trials of other spin states, 8 runs (70 to 71 atoms): 1,728 to 22,473 s each on 16 vCPUs (AMD EPYC, Intel Xeon).", "a search for resting places and paths, by the learned potential PET-MAD-S 1.6 (71 atoms): 200 s on 8 vCPUs (AMD EPYC).", "r²SCAN+rVV10 relaxation of one image across its path, in VASP, 17 runs (71 atoms): 1,166 to 3,127 s each on 16 vCPUs (AMD EPYC, Intel Xeon).", "r²SCAN+rVV10 search for a saddle in VASP, with the guest's vibrations and any trials of other spin states there, 4 runs (71 atoms): 2,666 to 28,293 s each on 16 vCPUs (AMD EPYC, Intel Xeon).", "r²SCAN+rVV10 search for a saddle in VASP, which didn't settle (71 atoms): 21,694 s on 16 vCPUs (Intel Xeon).", "single points in VASP, with any trials of other spin states, by r²SCAN+rVV10, rev-vdW-DF2, RPBE+D3(0), 4 runs (70 to 71 atoms): 5,109 to 9,991 s each on 16 vCPUs (AMD EPYC).", "single points in VASP, with any trials of other spin states, by r²SCAN+rVV10, HSE06+D3(BJ), 4 runs (70 to 71 atoms): 3,883 to 9,559 s each on 32 vCPUs (AMD EPYC, Intel Xeon).", "single points in VASP, with any trials of other spin states, by r²SCAN+rVV10, 2 runs (70 to 71 atoms): 2,015 to 6,884 s each on 16 vCPUs (AMD EPYC, Intel Xeon).", "the guest's vibrations by finite differences, in r²SCAN+rVV10, in VASP (71 atoms): 1,829 s on 16 vCPUs (AMD EPYC).", "single points in VASP, with any trials of other spin states, by r²SCAN+rVV10, rev-vdW-DF2, RPBE+D3(0), 2 runs (1 to 2 atoms): 398 to 596 s each on 8 vCPUs (AMD EPYC).", "single points in VASP, with any trials of other spin states, by r²SCAN+rVV10, HSE06+D3(BJ), 2 runs (1 to 2 atoms): 380 to 462 s each on 8 vCPUs (AMD EPYC).", "single points in VASP, with any trials of other spin states, by r²SCAN+rVV10 (1 atoms): 135 s on 8 vCPUs (AMD EPYC).", "r²SCAN+rVV10 relaxation in VASP, with any trials of other spin states (2 atoms): 500 s on 8 vCPUs (AMD EPYC)."]}